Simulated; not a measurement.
{"formula": "Mg3AlSn2", "space_group": "Cmmm", "property": "Bader charges", "method": {"name": "r²SCAN, with Bader's analysis of the density", "program": "our DFT code", "known_error": "In our tests on over 100 crystals, our DFT code's and VASP's mean charges of an element differed by 0.01 e in the median, and by about 0.3 e at most, in perchlorates, where our DFT code's match a calculation with all the electrons."}, "notes": ["A Bader charge is not an oxidation state: in a salt it's usually smaller, and in an alloy it also counts how the atoms share the space.", "Our own script averages the atoms' charges, and gives any maximum of the density on a bond between two like atoms of a non-metal or metalloid to those atoms.", "Electrons between the atoms, as in an electride, count as an atom's unless the density has a maximum there.", "The values leave out spin–orbit coupling.", "The remaining notes are on the crystal's structure and ground state.", "r²SCAN puts grey tin, the reference for Sn, about 0.1 eV per atom too far below white tin, the metal (against the real difference in Mehl et al., arXiv:2010.07168). So a metal's formation energy can be about 0.1 eV too high for each Sn atom, as our fit to measured intermetallics also finds, with a wide scatter. That changes its energy above the hull only where elemental Sn is a competing phase."], "values": {"mean_charges_e": {"Mg": 1.48, "Al": -0.9, "Sn": -1.77}, "mean_basin_volumes_Å3": {"Mg": 7.5, "Al": 28.9, "Sn": 39.6}}, "structure": {"cell": {"a": 4.443, "b": 13.681, "c": 4.295}, "sites": [["Mg", "2a", 0, 0, 0], ["Mg", "4i", 0, 0.3362, 0], ["Al", "2c", 0.5, 0, 0.5], ["Sn", "4j", 0, 0.1568, 0.5]], "relaxed_in": "r²SCAN", "starting_structure": "a calculated one from the Alexandria database"}, "ground_state": {"method": "r²SCAN", "program": "our DFT code", "energy_above_hull_meV_per_atom": 147, "magnetic_order": "none"}, "run_times": {"this_property": ["Our DFT code, r²SCAN single point with Bader charges (6 atoms, 672 k-points): 24 s on 4 vCPUs (Intel Xeon)."]}}